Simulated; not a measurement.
{"formula": "VPt4", "space_group": "I4/m", "property": "magnetic ground state among collinear orders", "method": {"name": "r²SCAN", "program": "dft", "known_error": "On metals of V to Ni other than oxides and halides in our tests, it told rightly whether a magnet has a net moment or is an antiferromagnet in 82 of 96, made strong magnets' net moments 14% too large on average, and gave moments to 13 of 22 that have no magnetic order. Its competing phases and elements may have used one too. Put on one zero, their energies agreed within 0.13 meV per atom in nine of ten, but about one magnetic run in fifty ended in another state."}, "notes": ["The moments are spins alone, and a site's is that within a sphere whose radius is about 0.4 of its atom's shortest bond.", "The values with spin–orbit coupling rest on a further run, with no atom moved and the spins started along c. All the others leave it out.", "r²SCAN can give a metal moments that are too large, or that the real one lacks, and can choose the wrong order."], "caution": "Some of these results are doubtful; see the notes after them.", "structure": {"cell": {"a": 6.188, "c": 3.874}, "sites": [["V", "2a", 0, 0, 0], ["Pt", "8h", 0.2047, 0.3978, 0]], "relaxed_in": "r²SCAN", "starting_structure": "a calculated one from the Alexandria database"}, "values": {"magnetic_order": "antiferromagnetic", "kind_of_order_is_decided_in_this_method": true, "net_moment_μB_per_formula_unit": 0.0, "site_moments_μB": {"V": [1.02, -1.02]}, "with_spin_orbit": {"sizes_of_spin_moments_μB": {"V": 1.0}}, "without_it_on_the_same_k_points": {"sizes_of_spin_moments_μB": {"V": 1.09}}, "list_of_orders": [{"order": "the ground state's order (spins opposed in none of the V–V pairs at 3.86 Å and all at 4.78 Å)", "energy_meV_per_magnetic_atom": -9.4}, {"order": "spins opposed in all of the V–V pairs at 3.86 Å and half at 4.78 Å", "energy_meV_per_magnetic_atom": -3.4}, {"order": "spins opposed in none of the V–V pairs at 3.86 Å and half at 4.78 Å (0.8 μB on V)", "energy_meV_per_magnetic_atom": -3.0}, {"order": "no moments", "energy_meV_per_magnetic_atom": 0}]}, "ground_state": {"method": "r²SCAN", "program": "dft", "energy_above_hull_meV_per_atom": 51}, "notes_on_the_results": {"notes": ["A first run with spin–orbit coupling lost most or all of the spin moments, or their order. So the values with the coupling are from a repeat from larger moments, which ended with a free energy 2.5 meV per atom lower. The first runs, with the coupling and without it, were on the DFT code, and the repeats on 0.2.0.", "By their coarse meshes of k-points, the list's energies can be several meV off.", "Spins are parallel out to 3.87 Å, and opposed in all of the V–V pairs at 4.79 Å and in none at 6.19 Å. The spins form alternating (100) layers, 3.1 Å apart.", "This is the lowest state found from 11 collinear starts. The list's distances and energies, per V, are from rougher runs with fewer k-points, on the structure relaxed from parallel spins. With the two compared states relaxed and with the full k-points, this state lies 11.3 meV per V below the state without moments."]}}